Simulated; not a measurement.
{"material": "amorphous Si₆₂B₃₁Al₇ oxide", "nominal_atomic_percent": {"Al": 2.49, "B": 11.03, "O": 64.41, "Si": 22.06}, "how_its_cells_were_made": "The learned potential PET-MAD-S 1.6 cooled 6 melts of about 101 atoms (starting temperature 4300 to 4500 K) at 120 K/ps, with its pressure corrected to DFT's, to 45% of their starting temperature, and then to 300 K in a few ps. VASP, in r²SCAN+rVV10 without spin, then relaxed each glass's atoms and volume at 0 K. Springs kept the hot anions from pairing. So fast a quench leaves more disorder than a real glass has, and the composition may really crystallise or unmix.", "cell": "Number 1 of 6. One cell's values scatter about the glass's.", "atoms_in_the_cell": {"Al": 3, "B": 11, "O": 65, "Si": 22}, "structure": {"method": "A learned potential's quench, last relaxed in r²SCAN+rVV10 by our DFT code.", "cubic_cell_side_angstrom": 11.411, "positions_angstrom": {"Al": [[8.92, 2.61, 1.24], [2.67, 0.63, 1.01], [1.89, 5.86, 9.6]], "B": [[8.37, 5.32, 1.48], [7.47, 6.58, 11.01], [0.35, 8.16, 5.93], [8.97, 4.85, 7.03], [9.51, 9.13, 2.47], [5.17, 0.43, 4.13], [11.01, 1.51, 4.66], [5.35, 8.85, 6.56], [3.1, 1.73, 7.77], [7.8, 3.07, 10.22], [3.4, 7.24, 0.27]], "O": [[10.03, 2.48, 4.55], [8.76, 2.25, 9.68], [9.06, 9.79, 3.58], [7.77, 1.25, 5.17], [1.23, 8.64, 6.87], [1.27, 1.18, 1.89], [10.99, 5.31, 3.76], [7.29, 6.37, 9.69], [2.93, 3.68, 4.47], [8.66, 8.72, 1.48], [8.84, 10.45, 6.1], [10.4, 1.99, 0.76], [1.58, 4.26, 9.16], [3.4, 8.56, 11.29], [3.0, 6.2, 3.85], [3.86, 10.88, 1.65], [9.46, 4.47, 1.8], [3.68, 2.11, 1.11], [0.66, 6.97, 9.03], [9.68, 5.4, 6.0], [7.57, 3.69, 4.27], [5.7, 10.7, 3.35], [1.28, 2.51, 11.08], [0.57, 3.8, 1.83], [2.81, 6.24, 11.0], [10.71, 0.18, 4.63], [1.77, 8.02, 2.51], [8.31, 1.84, 2.63], [4.94, 9.88, 7.35], [0.9, 1.88, 4.82], [5.24, 5.44, 8.35], [2.96, 6.87, 8.27], [3.98, 6.98, 1.52], [0.41, 6.83, 5.69], [3.72, 5.4, 6.24], [6.52, 8.24, 2.89], [6.81, 0.3, 7.35], [2.0, 9.27, 9.21], [6.69, 7.47, 0.26], [11.27, 2.24, 8.82], [9.54, 3.86, 7.76], [10.82, 8.84, 2.36], [6.03, 1.01, 1.28], [2.64, 2.39, 6.67], [7.72, 5.33, 7.33], [5.08, 7.57, 6.85], [4.28, 1.02, 7.77], [6.06, 9.09, 5.4], [0.82, 8.64, 0.13], [4.95, 0.2, 5.42], [4.06, 8.58, 3.72], [7.72, 3.18, 0.14], [0.77, 4.26, 5.91], [11.35, 6.4, 1.4], [6.95, 3.76, 9.38], [2.13, 10.99, 11.14], [8.47, 5.9, 0.27], [9.32, 1.27, 7.34], [5.76, 3.54, 2.16], [5.34, 5.07, 4.2], [10.89, 8.99, 5.31], [7.36, 5.5, 2.37], [6.32, 9.88, 0.88], [2.45, 1.78, 8.94], [4.89, 1.56, 3.5]], "Si": [[3.78, 5.05, 4.66], [0.48, 7.95, 1.55], [2.09, 9.44, 10.83], [3.23, 7.45, 2.87], [5.42, 10.98, 1.6], [6.81, 5.2, 8.68], [11.16, 5.4, 5.36], [1.63, 8.02, 8.3], [1.8, 3.06, 5.47], [5.02, 2.14, 1.93], [8.19, 0.46, 6.52], [4.27, 6.32, 7.43], [5.58, 9.06, 3.88], [5.25, 0.03, 7.0], [1.26, 2.73, 9.5], [7.06, 8.54, 1.39], [0.51, 2.32, 1.08], [9.92, 10.21, 4.91], [9.74, 2.4, 8.41], [6.51, 4.43, 3.29], [11.03, 5.02, 2.2], [8.44, 2.31, 4.14]]}}, "density": {"method": "The volume that VASP's r²SCAN+rVV10 gave after the learned potential's quench.", "known_error": "It was 4% from the measured density (root mean square) in 45 oxide glasses and dense films.", "g_per_cm3": 2.08}, "thermal_conductivity": {"method": "Calculated by the harmonic theory of Allen and Feldman, in r²SCAN+rVV10 without spin, by our plane-wave PAW DFT code. That relaxed the cell's atoms again at its volume, to 0.003 eV/Å, and found its force constants by perturbation theory, at 500 eV and Γ. They were interpolated to 4×4×4 wavevectors, with the long-ranged forces of the Born charges. A mode's diffusivity sums its couplings to the others by the heat flux, and we gave that sum's delta function a Gaussian's standard deviation of 1.6 meV, which is four spacings of the lower half of the modes. The modes have Bose–Einstein statistics, and the structure is frozen at every temperature. Anharmonicity, the long free paths of sound waves, any electrons' heat and a film's interfaces are left out.", "known_error": "It usually reads low, and it failed its check on films. For about 55 bulk oxide glasses at room temperature, it gave a median 0.8 of the measured value, and 0.65 to 1.1 for eight in ten. About a quarter of those were measured as diffusivities, which we multiplied by our own heat capacities. For 19 oxide and nitride films the median was 0.8 too, but that range was 0.5 to 1.6, and it predicted the changes between one laboratory's films no better than assuming none. In–Zn and In–Ga–Zn oxides read 0.45 to 0.75, and no oxide of Hf or Zr could be checked. Other temperatures are nearly unchecked, and the cold values can be much lower still, as Si₃N₄'s was at 100 K.", "at_300_k_w_per_m_k": 0.764, "along_x_y_and_z_at_300_k_w_per_m_k": [0.775, 0.736, 0.782], "by_temperature_w_per_m_k": {"100 K": 0.392, "150 K": 0.532, "200 K": 0.633, "250 K": 0.707, "300 K": 0.764, "400 K": 0.845, "500 K": 0.897, "600 K": 0.932}}, "dielectric_response": {"method": "Perturbation theory in r²SCAN+rVV10 by our DFT code, on a shifted 2×2×2 mesh, with the ions' part from the harmonic modes at Γ. One soft mode can dominate that part in a cell.", "known_error": "These weren't themselves checked against measurements. In 356 oxide cells both constants were a median 2% above those of a method in VASP, whose static constant erred by about 25% against measured oxides. That one was 1.6 to 1.8 times too high for five of nine films with much La or Zr, and only 0.4 to 0.6 of the four highest measured constants, those of Nb₂O₅, SrTa₂O₆, LaLuO₃ and a bismuth borate.", "electronic_dielectric_constant": 2.12, "static_dielectric_constant": 3.75, "mean_born_charges_e": {"Al": 2.57, "B": 2.24, "O": -1.58, "Si": 3.21}}, "run_times": ["r²SCAN+rVV10 relaxation, perturbation theory with a field and Allen–Feldman sums in our DFT code (101 atoms): 603 s on 16 vCPUs (AMD EPYC)."]}